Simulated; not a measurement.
{"formula": "Ni6RhZn", "space_group": "P4/mmm", "property": "plasma frequency and Fermi velocity", "method": {"name": "r²SCAN", "program": "The DFT code and BoltzTraP2 26.3.1", "known_error": "In our tests on 28 metals, its plasma frequencies missed the measured ones by 13% in the median and were mostly too high, most of all in the magnets Fe and FeSn, at 1.7 and 2.6 times the measured."}, "notes": ["BoltzTraP2 interpolated the bands from 1330 irreducible k-points. The sums over the Fermi surface are at 300 K, without spin–orbit coupling. The plasma frequency is Drude's, unscreened. All electrons are taken to have one mean free path λ, which isn't calculated. Correlations that make electrons heavier are left out.", "These are the figures of the magnetic order that is given, and can change much with that order.", "The remaining notes are on the crystal's structure and ground state.", "r²SCAN can give a metal moments that are too large, or that the real one lacks, and can choose the wrong order."], "caution": "The crystal's structure or ground state is in some doubt; see the notes after the results.", "structure": {"cell": {"a": 3.567, "c": 7.079}, "sites": [["Ni", "1a", 0, 0, 0], ["Ni", "1b", 0, 0, 0.5], ["Ni", "4i", 0, 0.5, 0.2521], ["Rh", "1c", 0.5, 0.5, 0], ["Zn", "1d", 0.5, 0.5, 0.5]], "relaxed_in": "r²SCAN", "starting_structure": "a calculated one from the Alexandria database"}, "values": {"plasma_frequency_eV": 5.59, "rms_fermi_velocity_1e5_m_per_s": 4.35, "resistivity_times_mean_free_path_1e-16_ohm_m2": 8.72, "lowest_plasma_frequency_eV": 5.26, "highest_plasma_frequency_eV": 5.75, "resistivity_times_mean_free_path_along_best_axis_1e-16_ohm_m2": 7.88, "resistivity_times_mean_free_path_along_worst_axis_1e-16_ohm_m2": 11.1, "spin_polarisation_of_current_percent": 55}, "ground_state": {"method": "r²SCAN", "program": "dft", "energy_above_hull_meV_per_atom": 48, "magnetic_order": "ferromagnetic"}, "notes_on_the_results": {"notes": ["The plasma frequency is 5.75 eV in the ab plane and 5.26 along c, with a root mean square of 5.59.", "The resistivity times λ is 7.88 × 10⁻¹⁶ Ω m² in the ab plane and 11.1 along c, with a harmonic mean of 8.72.", "The mean plasma frequency is 4.93 eV for the majority spin and 2.64 eV for the minority spin, which add in squares. In these sums the two spins have 0.16 and 0.55 states per eV and atom, with root-mean-square velocities of 7.97 and 2.34 × 10⁵ m/s. With one relaxation time, the current's spin polarisation is 55%, in favour of the majority spin.", "The remaining notes are on the crystal's structure and ground state.", "The ground state leaves out spin–orbit coupling, which is strong on Rh, and can change or remove the moments, and with them the order and any gap."]}, "run_times": {"this_property": ["r²SCAN single point with band energies, 9 runs (8 atoms, 968 k-points, spin-polarised): from 6 s (bands at 90 k-points) to 31 s (bands at 320 k-points) on 16 vCPUs, summing to 2.5 min.", "BoltzTraP2, band interpolation and Boltzmann transport, 4 runs (8 atoms, 18 bands): from 34 s (90 irreducible k-points) to 62 s (1,330 irreducible k-points) on 4 vCPUs (AMD EPYC), summing to 3.2 min.", "Together these used 53 vCPU-minutes."]}}